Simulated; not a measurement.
{"formula": "C19H17ClO", "space_group": "P2_1", "property": "band gap", "method": {"name": "HSE06, without phonons or spin–orbit coupling, but for the values that name the coupling", "program": "dft", "known_error": "In our tests on crystals of molecules or rare-gas atoms, HSE06's gap was 2 to 4.6 eV narrower than our G₀W₀'s and 3.8 narrower than one measured band gap, though 0.3 above one edge of absorption."}, "structure": {"cell": {"a": 5.714, "b": 7.878, "c": 16.52, "beta": 96.95}, "sites": [["C", "2a", 0.0171, 0, 0.1653], ["C", "2a", 0.0751, 0.7116, 0.3542], ["C", "2a", 0.0587, 0.2098, 0.4887], ["C", "2a", 0.1002, 0.297, 0.9397], ["C", "2a", 0.1177, 0.7177, 0.0738], ["C", "2a", 0.1528, 0.4376, 0.8941], ["C", "2a", 0.1421, 0.2046, 0.413], ["C", "2a", 0.182, 0.3028, 0.5519], ["C", "2a", 0.183, 0.9184, 0.8269], ["C", "2a", 0.2397, 0.9241, 0.1796], ["C", "2a", 0.286, 0.7816, 0.1336], ["C", "2a", 0.3449, 0.2929, 0.3983], ["C", "2a", 0.3803, 0.3963, 0.5374], ["C", "2a", 0.3908, 0.9149, 0.7985], ["C", "2a", 0.4242, 0.9881, 0.2411], ["C", "2a", 0.4248, 0.1346, 0.2787], ["C", "2a", 0.4418, 0.2779, 0.3195], ["C", "2a", 0.427, 0.9287, 0.7108], ["C", "2a", 0.4593, 0.3921, 0.4615], ["H", "2a", -0.0238, 0.1093, 0.2009], ["H", "2a", 0.0538, 0.5785, 0.3705], ["H", "2a", 0.1003, 0.6415, 0.5026], ["H", "2a", 0.0192, 0.9313, 0.7865], ["H", "2a", 0.0466, 0.1301, 0.3645], ["H", "2a", 0.0813, 0.7229, 0.2888], ["H", "2a", 0.155, 0.608, 0.038], ["H", "2a", 0.1695, 0.9074, 0.8917], ["H", "2a", 0.2385, 0.7599, 0.3875], ["H", "2a", 0.3249, 0.4967, 0.9049], ["H", "2a", 0.2568, 0.9413, 0.6729], ["H", "2a", 0.3844, 0.9643, 0.5475], ["H", "2a", 0.4573, 0.7207, 0.1443], ["H", "2a", 0.4236, 0.4053, 0.7438], ["H", "2a", 0.4703, 0.4717, 0.5865], ["H", "2a", 0.473, 0.5444, 0.2993], ["H", "2a", 0.4497, 0.3996, 0.1589], ["O", "2a", 0.122, 0.3105, 0.6289], ["Cl", "2a", 0.3122, 0.2185, 0.0147]], "relaxed_in": "r²SCAN+rVV10", "starting_structure": "a measured one from the Crystallography Open Database"}, "values": {"band_gap_eV": 4.12, "gap_type": "direct", "valence_top_at": "Γ", "conduction_bottom_at": "Γ", "least_direct_gap_eV": 4.12, "band_gap_with_spin_orbit_eV": 4.12}, "ground_state": {"method": "r²SCAN+rVV10", "program": "dft", "energy_above_hull_meV_per_atom": 232, "band_gap_eV": 3.36, "magnetic_order": "none"}, "notes_on_the_results": {"notes": ["Spin–orbit coupling doesn't change the gap in r²SCAN on this structure, and so is taken not to change HSE06's.", "The remaining notes are on the crystal's structure and ground state.", "Its volume ends 8% smaller than in the measured structure from which it began. The calculation leaves out thermal and zero-point expansion."]}, "run_times": {"this_property": ["HSE06 single point with band energies (76 atoms, 8 k-points, bands at 5 k-points): 52 s on 32 vCPUs (Intel Xeon).", "r²SCAN single point, 2 runs (76 atoms): 12 s (12 k-points) and 57 s (56 k-points) on 16 vCPUs (Intel Xeon).", "r²SCAN single point with band energies, 2 runs (76 atoms, 12 k-points): 27 s (bands at 22 k-points) and 54 s (bands at 56 k-points) on 16 vCPUs.", "r²SCAN+SOC single point with band energies (76 atoms, 12 k-points, with a search for the band edges over many further k-points): 2.3 min on 16 vCPUs (AMD EPYC).", "Together these used 1.8 vCPU-hours.", "Of these, the runs added for a study of the band edges with spin–orbit coupling (methods run: r²SCAN, r²SCAN+SOC) used 77 vCPU-minutes.", "A calculation may also rest on runs that weren't added for it."]}}